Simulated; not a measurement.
{"formula": "EuPdH3", "space_group": "Pm-3m", "property": "relaxed structure and formation energy", "method": {"name": "r²SCAN", "program": "dft", "known_error": "On compounds other than oxides and halides in our tests, it missed measured formation enthalpies by 0.06 eV per atom and volumes by 1.6% on average. Its competing phases and elements may have used any of our builds. Put on one zero, their energies agreed within 0.13 meV per atom in nine of ten, but about one magnetic run in fifty ended in another state."}, "notes": ["A learned potential took the relaxation's first steps, and DFT finished it. No distortion of lower symmetry was looked for, except any that an order of spins or orbitals brings, so the crystal may be unstable against one.", "The hull is built from a list of measured and predicted phases of these elements, in the same method. Most of those were relaxed by a learned potential and then loosely by DFT, which in a few left the potential's cell as it was.", "In our tests the cohesive energies of 22 transition metals missed by 0.4 eV per atom on average, and a compound carries its elements' errors in proportion.", "The states at the Fermi level are averaged over about 0.1 eV.", "The formation energy leaves out zero-point energy, which matters with so much hydrogen.", "Our list of phases has no other structure of this formula, so none was compared.", "r²SCAN puts Eu's filled 4f levels too high, which narrows the gap of a compound of divalent Eu or closes it, and its volume can be 5% too small.", "r²SCAN can choose the wrong magnetic order in a metal."], "structure": {"cell": {"a": 3.789}, "sites": [["Eu", "1a", 0, 0, 0], ["Pd", "1b", 0.5, 0.5, 0.5], ["H", "3c", 0, 0.5, 0.5]], "relaxed_in": "r²SCAN", "before_relaxation": {"source": "a measured one, of the deuterated compound, from the Crystallography Open Database", "space_group": "Pm-3m", "cell": {"a": 3.8}, "sites": [["Eu", "1a", 0, 0, 0], ["Pd", "1b", 0.5, 0.5, 0.5], ["H", "3c", 0, 0.5, 0.5]]}}, "values": {"formation_energy_eV_per_atom": -0.59, "energy_above_hull_meV_per_atom": 0, "cohesive_energy_eV_per_atom": 3.25, "band_gap_eV": 0.0, "states_at_fermi_level_per_eV_per_atom": 0.26, "unenhanced_sommerfeld_coefficient_mJ_per_K2_per_mol_of_atoms": 0.6, "density_g_per_cm3": 7.98, "volume_Å3_per_atom": 10.88, "magnetic_order": "ferromagnetic", "kind_of_order_is_decided_in_this_method": true, "net_moment_μB_per_formula_unit": 6.96, "dimensions_of_bonding": 3, "is_polar": false, "nearest_neighbours_Å": {"Pd–H": 1.89, "Eu–H": 2.68}, "neighbours": {"Eu": "12 H at 2.68 Å, 8 Pd at 3.28 Å and 6 Eu at 3.79 Å [EuH₁₂ cuboctahedron]", "Pd": "6 H at 1.89 Å and 8 Eu at 3.28 Å [PdH₆ octahedron]", "H": "2 Pd at 1.89 Å (180° apart) and 4 Eu at 2.68 Å"}, "shortest_distances_of_other_pairs_Å": {"Pd–Pd": 3.79}, "lowest_mixture_of_other_formulas": [{"formula": "Eu2PdH6", "space_group": "I4/mmm", "share_of_atoms": 0.8, "formation_energy_eV_per_atom": -0.605, "structure_is_by_analogy": true}, {"formula": "EuPd3H", "space_group": "P6_3/mmc", "share_of_atoms": 0.111, "formation_energy_eV_per_atom": -0.572, "structure_is_by_analogy": true}, {"formula": "PdH", "space_group": "F-43m", "share_of_atoms": 0.089, "formation_energy_eV_per_atom": -0.11, "structure_is_from": "OQMD"}], "energy_above_that_mixture_meV_per_atom": -33}, "measured": ["Measured at an unlisted temperature: a = 3.800 Å (Kohlmann et al., Inorganic Chemistry 40, 2608, 2001; COD 4343724). That crystal had deuterium in place of hydrogen. The relaxed volume is 0.9% smaller.", "Measured: volume 10.98 Å³/atom (diffraction)."], "notes_on_the_results": {"notes": ["Through its 12 H, Eu shares faces with 6 Eu and 8 Pd, and corners with 12 Eu. Through its 6 H, Pd shares faces with 8 Eu, and corners with 6 Pd (Pd–H–Pd 180°).", "The formation energy is relative to distorted bcc Eu (antiferromagnetic in r²SCAN), fcc Pd (ferromagnetic in r²SCAN, unlike the real metal; the moments lower that metal by about 10 meV per Pd atom) and H₂ molecules.", "The PdH in the mixture lies 51 meV per atom below a measured form, which is in space group Fm-3m (COD 1539199).", "The relaxed crystal is itself among the listed phases, one from the Materials Project, and the Materials Project or the COD lists a sample in its space group.", "Its electrons could fill whole bands, but these overlap the next by at least 1.73 eV."]}, "run_times": {"relaxation_and_ground_state": ["r²SCAN single point, 7 runs (spin-polarised): from 6 s (5 atoms, 256 k-points) to 12 s (10 atoms, 432 k-points, light settings) on 4 vCPUs (AMD EPYC), summing to 60 s.", "r²SCAN single point, 2 runs (spin-polarised): 8 s (10 atoms, 1,024 k-points) and 11 s (20 atoms, 216 k-points, light settings) on 16 vCPUs (AMD EPYC).", "r²SCAN relaxation (5 atoms, 686 k-points, spin-polarised, 5 steps): 8 s on 4 vCPUs (AMD EPYC).", "r²SCAN single point with band energies, 2 runs (5 atoms, 2,048 k-points, bands at 140 k-points, spin-polarised): 12 to 14 s each on 4 vCPUs (AMD EPYC).", "Together these used 11 vCPU-minutes."]}}